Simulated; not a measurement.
{"formula": "Na2FeH2F8", "space_group": "C2/m", "property": "Bader charges", "method": {"name": "r²SCAN+U (U = 2.5 eV on Fe), with Bader's analysis of the density", "program": "our DFT code", "known_error": "In our tests on over 100 crystals, our DFT code's and VASP's mean charges of an element differed by 0.01 e in the median, and by about 0.3 e at most, in perchlorates, where our DFT code's match a calculation with all the electrons."}, "notes": ["Sites are numbered by element in the order of the structure's list, and are given only where an element's atoms differ by 0.05 e or more.", "A Bader charge is not an oxidation state: in a salt it's usually smaller, and in an alloy it also counts how the atoms share the space.", "Our own script averages the atoms' charges, and gives any maximum of the density on a bond between two like atoms of a non-metal or metalloid to those atoms.", "The remaining notes are on the crystal's structure and ground state.", "In our tests on five chlorides and bromides, the gap in r²SCAN with a U was up to 1.5 eV too narrow. We have tested no fluoride, whose gap may be several eV too narrow.", "r²SCAN+U can choose the wrong magnetic order, or give one to a crystal that really has none."], "caution": "The crystal's structure or ground state is in some doubt; see the notes after the results.", "values": {"mean_charges_e": {"Na": 0.92, "Fe": 2.25, "H": 0.75, "F": -0.7}, "charges_of_unlike_sites_e": {"F1": -0.76, "F2": -0.79, "F3": -0.63}, "mean_basin_volumes_Å3": {"Na": 8.1, "Fe": 6.3, "H": 0.9, "F": 14.6}}, "structure": {"cell": {"a": 7.413, "b": 7.777, "c": 5.422, "beta": 115.45}, "sites": [["Na", "4g", 0, 0.2604, 0], ["Fe", "2c", 0, 0, 0.5], ["H", "4i", 0.3414, 0, 0.2691], ["F", "4i", 0.1467, 0, 0.2708], ["F", "4i", 0.457, 0, 0.2273], ["F", "8j", 0.158, 0.1624, 0.7199]], "relaxed_in": "r²SCAN+U (U = 2.5 eV on Fe)", "starting_structure": "a calculated one, made by putting other elements into a structure from the Materials Project or the Crystallography Open Database and relaxing it with the learned potential PET-OMat"}, "ground_state": {"method": "r²SCAN+U", "program": "our DFT code", "energy_above_hull_meV_per_atom": 0, "magnetic_order": "ferromagnetic", "kind_of_order_is_decided_in_this_method": false}, "notes_on_the_results": {"notes": ["The remaining notes are on the crystal's structure and ground state.", "The magnetic order is undecided, since the lowest states are too close to rank with confidence.", "The gap depends on the order: in r²SCAN+U and on the same k-points, another state, with opposed spins and no net moment, has a gap that is 0.09 eV wider."]}, "run_times": {"this_property": ["Our DFT code, r²SCAN+U single point with Bader charges (13 atoms, 288 k-points, spin-polarised): 30 s on 16 vCPUs (Intel Xeon)."]}}